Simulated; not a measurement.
{"formula": "La2HfO5", "space_group": "Pnma", "property": "Seebeck coefficient against doping and temperature", "of": {"carriers": "holes"}, "method": {"name": "Boltzmann equation at a constant relaxation time, on HSE06's bands with spin–orbit coupling, as our own script fitted them to its levels and r²SCAN's", "program": "The DFT code and BoltzTraP2 26.3.1", "known_error": "In our only tests with gaps over 1 eV in r²SCAN, on three oxides and TiCoSb, whose gaps reach 2.2 eV, it fell short of all 14 measured coefficients, typically by a third. Our checks add no k-points between the lines that a note describes, so a value can occasionally be off by several times what they show, above all where many bands cross near an edge, as in a supercell."}, "notes": ["Each mass is that of one parabolic band with as many holes and the same conductivity or Seebeck coefficient.", "The values without an axis are for grains of all orientations side by side.", "While one sign of carrier conducts, the coefficient depends on how the relaxation time changes with energy, and not on its length. The second set of values has scattering in proportion to the density of states, which in doped crystals missed measurements by more, nearly always falling short, and sometimes had the wrong sign.", "Doping only moves the Fermi level in the static crystal's bands, which is crude at 10²¹ per cm³. Phonon drag and polarons are left out, and whether the crystal can be so doped or so heated isn't calculated.", "The remaining notes are on the crystal's structure and ground state.", "The gap in r²SCAN is typically 20 to 30% too narrow, by our tests."], "caution": "Some of these results are doubtful; see the notes after them.", "structure": {"cell": {"a": 11.179, "b": 3.945, "c": 11.897}, "sites": [["La", "4c", 0.1101, 0.25, 0.2212], ["La", "4c", 0.1324, 0.25, 0.5629], ["Hf", "4c", 0.179, 0.25, 0.8821], ["O", "4c", 0.0118, 0.25, 0.8403], ["O", "4c", 0.2304, 0.25, 0.046], ["O", "4c", 0.2642, 0.25, 0.3857], ["O", "4c", 0.2632, 0.25, 0.7327], ["O", "4c", 0.4966, 0.25, 0.1023]], "relaxed_in": "r²SCAN", "starting_structure": "a calculated one from the Materials Project"}, "values": {"net_doping_per_cm3": [1e+18, 1e+19, 1e+20, 1e+21], "seebeck_coefficient_microvolt_per_K": {"300 K": [737, 538, 340, 145], "600 K": [801, 603, 404, 207], "900 K": [842, 644, 446, 248]}, "seebeck_coefficient_with_scattering_by_density_of_states_microvolt_per_K": {"300 K": [697, 499, 301, 105], "600 K": [767, 568, 370, 172], "900 K": [814, 615, 417, 220]}, "seebeck_coefficient_by_axis_microvolt_per_K": {"a": {"300 K": [766, 568, 370, 176], "600 K": [836, 637, 439, 242], "900 K": [872, 673, 475, 277]}, "b": {"300 K": [755, 556, 358, 161], "600 K": [809, 610, 412, 213], "900 K": [847, 648, 450, 252]}, "c": {"300 K": [712, 514, 316, 118], "600 K": [780, 582, 384, 187], "900 K": [826, 627, 429, 232]}}, "conductivity_over_relaxation_time_1e18_per_ohm_m_s": {"300 K": [0.006, 0.06, 0.59, 5.1], "600 K": [0.0033, 0.033, 0.33, 3.0], "900 K": [0.0022, 0.022, 0.22, 2.0]}, "conductivity_over_relaxation_time_by_axis_1e18_per_ohm_m_s": {"a": {"300 K": [0.0013, 0.013, 0.13, 1.2], "600 K": [0.00095, 0.0095, 0.094, 0.9], "900 K": [0.00073, 0.0073, 0.073, 0.7]}, "b": {"300 K": [0.0087, 0.087, 0.86, 8.0], "600 K": [0.0054, 0.054, 0.53, 4.9], "900 K": [0.0036, 0.036, 0.36, 3.4]}, "c": {"300 K": [0.0079, 0.079, 0.77, 6.0], "600 K": [0.0037, 0.037, 0.36, 3.1], "900 K": [0.0022, 0.022, 0.22, 2.0]}}, "fermi_level_below_the_valence_band_top_eV": {"300 K": [-0.17, -0.11, -0.05, 0.02], "600 K": [-0.4, -0.28, -0.16, -0.03], "900 K": [-0.64, -0.47, -0.29, -0.1]}, "conductivity_mass_in_electron_masses": {"300 K": [4.7, 4.7, 4.8, 5.5], "600 K": [8.5, 8.5, 8.6, 9.5], "900 K": [13, 13, 13, 14]}, "seebeck_mass_in_electron_masses": {"300 K": [6.6, 6.6, 6.5, 5.8], "600 K": [5.4, 5.4, 5.4, 5.1], "900 K": [5.0, 5.0, 5.0, 4.8]}, "highest_power_factor_over_relaxation_time_1e10_W_per_m_K2_s": {"300 K": 12, "600 K": 13, "900 K": 13}, "doping_at_that_power_factor_per_cm3": {"300 K": 6e+20, "600 K": 1e+21, "900 K": 1e+21}, "seebeck_coefficient_at_that_power_factor_microvolt_per_K": {"300 K": 187, "600 K": 207, "900 K": 248}, "gap_of_these_bands_eV": 5.56}, "ground_state": {"method": "r²SCAN", "program": "dft", "energy_above_hull_meV_per_atom": 30, "magnetic_order": "none"}, "notes_on_the_results": {"notes": ["The bands are r²SCAN's, corrected by a fit to HSE06's own levels at 34 k-points. Near the edges the fit misses a point that is left out of it by about 6 meV, on average.", "The bands have a gap of 5.56 eV, against a gap of 4.59 eV in r²SCAN with spin–orbit coupling. HSE06 places f bands only roughly, so these results would be unreliable if the narrow f bands of La lay near a band edge, which this calculation doesn't tell.", "Within 0.3 eV of their top, the valence bands have maxima at a point near k = (0.44, 0.33, 0) (2 valleys, shared by 2 bands), at Γ (one valley, 0.05 eV lower), at a point near k = (0, 0.36, 0) (2 valleys, 0.10 eV lower), at the zone-boundary point k = (0.5, 0, 0) (one valley, 0.12 eV lower) and further off at other points. Here k is in the reciprocal axes of the conventional cell. Valleys with a barrier of under 15 meV between them count as one. Where two bands cross, the interpolation can make the crossing look like a valley.", "The sums count the calculated bands' states within 1.2 eV of the band edges, with BoltzTraP2's limit on the Fermi function's argument (fd._FD_XMAX) set to 60. For the second set, our script finds the mean squared velocity at each energy in bins of 0.005 meV, on up to eight randomly shifted k-meshes.", "BoltzTraP2 interpolated the bands from 342 k-points that symmetry leaves distinct, and misses further points near the edges by about 2 meV. The crystal's lattice planes lie up to 11.9 Å apart, so each k-point near a band edge was put on a line of 16 across the zone, at right angles to those planes. As a check, the sums were repeated with lines of half as many, and with a Fourier series that is smoother from one line to the next, each time with other random shifts. That changes the given tables of Seebeck coefficients and conductivities by 3% or less, with a coefficient's size taken as at least 86 μV/K and at most 500.", "The highest power factor is sought among the dopings of 10¹⁷ to 10²¹ per cm³ that give the coefficient the carriers' own sign, and leave the Fermi level within 0.5 eV of the gap. At 600 and 900 K it is still rising at one of those limits."]}, "run_times": {"this_property": ["r²SCAN+SOC single point with band energies, 7 runs (32 atoms, 20 k-points): from 24 s (bands at 4 k-points) to 71 s (bands at 27 k-points) on 16 vCPUs, summing to 5.2 min.", "Gaussian-process model of a hybrid's correction to the bands, 3 runs: 1 to 2 s each on 4 vCPUs (Intel Xeon), summing to 4 s.", "HSE06+SOC single point with band energies, 5 runs (32 atoms, 6 k-points, bands at 6 k-points, light settings): 2.1 to 3.2 min each on 32 vCPUs, summing to 13 min.", "r²SCAN+SOC single point with band energies, 7 runs (32 atoms, 20 k-points): from 2.3 min (bands at 39 k-points) to 5.1 min (bands at 40 k-points) on 16 vCPUs (Intel Xeon), summing to 24 min.", "BoltzTraP2, band interpolation and Boltzmann transport, 3 runs (32 atoms, 31 bands): from 28 s (185 irreducible k-points) to 35 s (342 irreducible k-points) on 4 vCPUs (AMD EPYC), summing to 97 s.", "BoltzTraP2, band interpolation and search for valleys (32 atoms, 31 bands, 70 irreducible k-points): 3 s on 4 vCPUs (AMD EPYC).", "Together these used 15 vCPU-hours."]}}